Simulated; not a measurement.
{"title": "AlCl₃(g) → AlCl₂* + Cl*, at an atom of a step's edge and a top atom bonded to it (bare C and bare Si) on otherwise H-covered 4H-SiC(0001) with bilayer steps", "sort": "dissociative adsorption", "process": "epitaxy on 4H-SiC from the vapour, or its doping, pretreatment or contamination", "equation": "AlCl₃(g) → AlCl₂* + Cl*", "surface": "H-covered 4H-SiC(0001) with bilayer steps: the face that ends in Si, with a strip of the top bilayer, four zigzag chains wide, that runs along ⟨11-20⟩ and repeats every eight. The slab is two atomic layers thinner between the strips. The site is at the edge that ends in atoms with one dangling bond each. At the other edge, a top atom of Si is bonded to the lower terrace, and one of C bears two H. The terraces are far narrower than an off-axis wafer's, and only one of the polytype's two sorts of bilayer is on top. Each dangling bond bears H, except at the reacting site. The site is an atom of a step's edge and a top atom bonded to it (C and Si), which are bare. What it costs to uncover a site isn't counted. In the equation, * marks a group on the surface.", "molecules": ["aluminium trichloride"], "series": [{"series": "dissociative adsorption, as the reaction changes (crystal: 4H-SiC; face: (0001) with bilayer steps; cover of the other sites: H; at an atom of a step's edge and a top atom bonded to it (bare C and bare Si))", "what_changes": "the reaction", "here": "AlCl₃(g) → AlCl₂* + Cl*"}, {"series": "dissociative adsorption, as the site changes (reaction: AlCl₃(g) → AlCl₂* + Cl*; crystal: 4H-SiC; face: (0001) with bilayer steps; cover of the other sites: H)", "what_changes": "the site", "here": "at an atom of a step's edge and a top atom bonded to it (bare C and bare Si)"}, {"series": "dissociative adsorption, as the face changes (reaction: AlCl₃(g) → AlCl₂* + Cl*; crystal: 4H-SiC; cover of the other sites: H; site: an atom of a step's edge and a top atom bonded to it)", "what_changes": "the face", "here": "(0001) with bilayer steps, at an atom of a step's edge and a top atom bonded to it (bare C and bare Si)"}], "method": {"slab": "The slab has 6 atomic layers, and was built at the bulk's r²SCAN+rVV10 lattice constants. Its lowest two layers are held, as is the underside's ending of H. The top's reconstruction and cover were chosen, and weren't tested against others. For this record DFT relaxed all but the 96 held atoms of the slab's 222 (Si₈₀C₈₀H₆₂), in a periodic cell of 12.30 by 21.30 Å at 90° (2.62 nm²) that is 22.5 Å high.", "dft": "Plane-wave PAW DFT in our DFT code, with a cutoff of 510 eV (around which the plane waves fade out), the single k-point (0.25, 0.25), Gaussian smearing of 0.02 eV and a dipole correction. Each gas is one molecule in a box, at the same cutoff. Structures were converged on r²SCAN+rVV10's own forces, to 0.03 eV/Å unless a doubt says otherwise, by our optimiser, in which a learned potential only chooses the next point. Each energy is then a single point with a search for lower electronic states, magnetic ones included. The values in HSE06-D3(BJ), rev-vdW-DF2, RPBE and ωB97M-V are such single points on r²SCAN+rVV10's structures, and not those methods' own minima or saddles. RPBE has no dispersion term, so can put a state that dispersion binds, as it does a large adsorbed molecule, far too high.", "search": "Paths were searched with the potential PET-MAD (PET-MAD-S 1.6, learned from r²SCAN without spin), with D3(BJ) added. From 2 choices of reacting atoms it relaxed 80 poses with the bonds half made, tried to climb from 2 of them to saddles, and drove the bonds from 26 other starts, and found 18 paths, repeats included. The choices were of these sorts: AlCl₂ goes to the C atom and Cl to the Si atom; AlCl₂ goes to the Si atom and Cl to the C atom. One of the lowest paths was then tried in DFT. A lower path, or another reaction altogether, may exist. Any barrier between the gas and the path's start wasn't searched for in DFT."}, "known_errors": ["This sort of step missed our check against measurements. Against 3 measured activation energies of hydrides' and HCl's sticking on Si(001) and Ge(001), with zero-point terms added and the lowest of our mechanisms for each, r²SCAN+rVV10 was off by 0.33 eV on average (98% of their mean size), and too low in each. On the same structures the error was 0.26 eV (77%) in HSE06-D3(BJ), 0.21 eV (62%) in rev-vdW-DF2, 0.19 eV (57%) in RPBE. An apparent activation energy of sticking is only a rough measure of the saddle's energy from the gas.", "In 94 random steps of this kind, a second search with two to four times the tries found a path more than 0.1 eV lower, or one with no barrier, in 6, where barriers averaged 1.0 eV. Six slower ones hadn't ended, and neither search can find a mechanism that wasn't among its routes.", "On our structures, mostly of non-metals, VASP's single points repeated 133 of r²SCAN+rVV10's barriers to 0.008 eV on average (1% of their mean size), and 159 reaction energies to 0.012 eV (1%). A finer k-mesh moved such values by under 0.01 eV on average (under 1%), and by 0.17 eV at most.", "Energies are electronic ones, extrapolated to no smearing, with no zero-point, thermal or entropy terms and no spin–orbit coupling. They hold for this slab and coverage, and the slab's size wasn't varied for this case."], "reacting_bonds": {"site_and_mechanism": "AlCl₂ goes to the C atom and Cl to the Si atom", "bonds_to_form": ["Al223–C30", "Cl224–Si15"], "bonds_to_break": ["Al223–Cl224"]}, "outcome": "No saddle was found, and the barrier is unknown. The path's start and end are nearly one structure, at -3.01 eV from the reactants apart, and the way there wasn't calculated.", "values": [{"quantity": "barrier", "definition": "No saddle was found, in r²SCAN+rVV10. The other methods didn't test that.", "eV": null}, {"quantity": "reaction energy", "definition": "The energy of the path's end less that of the reactants apart. It's negative where the step releases energy. The product is the minimum in which this path ends, and may not be the lowest.", "eV": null, "withheld_because": ["The path's end isn't the equation's product, since Al223–Cl224 formed again as it relaxed."]}], "states": {"about": "All of these are r²SCAN+rVV10's, unless a key names another method. An atom's number is its place in the cell, and a bonded neighbour is any atom within about 1.3 times the sum of the covalent radii, which at a saddle can be a mere contact. Stiff vibrations are the harmonic ones above 1300 cm⁻¹, of the atoms around the reacting bonds alone. Bader's charges are left out where their basins were doubtful, and on a slab with covalent bonds between like atoms, where their signs can mislead. Löwdin's are on another scale, and are too positive by the electrons that their orbitals miss, as their mean shows. A slab's gap and edges are those of the whole thin slab at its k-points, surface states and underside included, so they aren't the material's own. Those points omit Γ, so they can overstate even the slab's gap, and serve only to compare states. Where a molecule has no bound empty level, its LUMO is a state of its box. The dipole is the whole cell's, and is positive where its positive end is on top.", "in_order": [{"state": "the surface before the step", "is": "a minimum", "stiff_vibrations_per_cm": [2165, 3042], "bonded_neighbours_Å": {"Si15": "C30 1.73, C31 1.83, C27 1.84", "C30": "Si15 1.73, Si14 1.83, Si46 1.84"}, "loewdin_charges_e": {"Si15": 1.16, "C30": -1.04, "mean of all atoms": 0.04}, "gap_eV": {"r²SCAN+rVV10": 2.05, "HSE06-D3(BJ)": 2.69}, "band_edges_from_the_vacuum_eV": {"r²SCAN+rVV10": {"highest_filled": -5.47, "lowest_empty": -3.43}, "HSE06-D3(BJ)": {"highest_filled": -5.84, "lowest_empty": -3.14}}, "dipole_e_Å": -2.35}, {"state": "the arriving gas", "is": "a molecule of AlCl₃", "lengths_Å": {"Al223–Cl224": 2.07}, "bonded_neighbours_Å": {"Al223": "Cl225 2.07, Cl226 2.07, Cl224 2.07", "Cl224": "Al223 2.07"}, "loewdin_charges_e": {"Al223": 1.07, "Cl224": -0.28, "mean of all atoms": 0.06}, "homo_lumo_gap_eV": {"r²SCAN+rVV10": 6.51, "HSE06-D3(BJ)": 7.14}}, {"state": "the path's end", "is": "a minimum", "lengths_Å": {"Al223–C30": 2.0, "Cl224–Si15": 2.16, "Al223–Cl224": 2.56}, "stiff_vibrations_per_cm": [2207, 3009], "bonded_neighbours_Å": {"Si15": "C30 1.85, C27 1.85, C31 1.85, Cl224 2.16", "C30": "Si15 1.85, Si14 1.90, Si46 1.90, Al223 2.00", "Al223": "C30 2.00, Cl226 2.11, Cl225 2.12, Cl224 2.56, Si14 2.99", "Cl224": "Si15 2.16, Al223 2.56"}, "loewdin_charges_e": {"Si15": 1.13, "C30": -1.06, "Al223": 0.92, "Cl224": -0.17, "mean of all atoms": 0.04}, "gap_eV": {"r²SCAN+rVV10": 3.32, "HSE06-D3(BJ)": 3.93}, "dipole_e_Å": -2.73, "other_bonds_since_the_reactants": "Si14–Al223 formed"}]}, "structures": {"about": "Positions in Å of the reacting groups and the atoms that hold them, with the vacuum along +z. The slab is periodic in its plane, so two bonded atoms may be printed a cell apart. The minima and saddles are r²SCAN+rVV10's.", "the path's end": "Si14 3.07 8.75 12.74; Si15 6.14 8.76 12.65; C27 6.15 6.98 12.14; C30 4.62 9.70 12.19; C31 7.69 9.62 12.12; Si46 4.61 9.78 10.28; Al223 4.79 11.01 13.69; Cl224 5.98 9.03 14.79; Cl225 6.33 12.36 14.19; Cl226 3.03 11.56 14.71"}, "run_times": ["relaxations with the learned potential PET-MAD and D3(BJ) (222 atoms): 56 s on 8 vCPUs (AMD EPYC).", "search for the step's paths with the learned potential PET-MAD and D3(BJ) (226 atoms): 9,517 s on 16 vCPUs (AMD EPYC).", "r²SCAN+rVV10 relaxation in our DFT code, with the learned potential PET-MAD choosing the steps, 3 runs (222 to 226 atoms): 125 to 202 s each on 16 vCPUs (AMD EPYC, AMD EPYC 9755, Intel Xeon).", "r²SCAN+rVV10 single point in our DFT code, with a search for lower electronic states, 4 runs (222 to 226 atoms): 135 to 329 s each on 16 vCPUs (AMD EPYC, AMD EPYC 9755).", "r²SCAN+rVV10 relaxation of a molecule in our DFT code, with the learned potential PET-MAD choosing the steps (4 atoms): 15 s on 8 vCPUs (AMD EPYC).", "r²SCAN+rVV10 single point of a molecule in our DFT code, with a search for lower electronic states (4 atoms): 17 s on 8 vCPUs (AMD EPYC).", "r²SCAN+rVV10 search for saddles and their ends in our DFT code, with the learned potential PET-MAD choosing the steps (226 atoms): 764 s on 16 vCPUs (AMD EPYC 9755).", "rev-vdW-DF2 single point of a molecule in our DFT code, with a search for lower electronic states (4 atoms): 14 s on 8 vCPUs (AMD EPYC).", "RPBE single point of a molecule in our DFT code, with a search for lower electronic states (4 atoms): 5 s on 8 vCPUs (AMD EPYC).", "HSE06-D3(BJ) single point of a molecule in our DFT code, with a search for lower electronic states (4 atoms): 14 s on 8 vCPUs (AMD EPYC).", "ωB97M-V single point of a molecule in our DFT code, with a search for lower electronic states (4 atoms): 46 s on 8 vCPUs (AMD EPYC).", "rev-vdW-DF2 single point in our DFT code, with a search for lower electronic states, 2 runs (222 to 226 atoms): 115 to 130 s each on 16 vCPUs (AMD EPYC).", "RPBE single point in our DFT code, with a search for lower electronic states, 2 runs (222 to 226 atoms): 94 to 99 s each on 16 vCPUs (AMD EPYC).", "HSE06-D3(BJ) single point in our DFT code, with a search for lower electronic states (222 atoms): 28 s on one H200.", "ωB97M-V single point in our DFT code, with a search for lower electronic states (222 atoms): 86 s on one H200.", "HSE06-D3(BJ) single point in our DFT code, with a search for lower electronic states (226 atoms): 802 s on 16 vCPUs (AMD EPYC).", "a run of our DFT code that needed more memory (226 atoms): 3,704 s on 16 vCPUs (Intel Xeon).", "ωB97M-V single point in our DFT code, with a search for lower electronic states (226 atoms): 3,288 s on 32 vCPUs (AMD EPYC 9755).", "r²SCAN+rVV10 force constants by finite differences in our DFT code, 2 runs (222 to 226 atoms): 1,119 to 1,858 s each on 16 vCPUs (AMD EPYC, Intel Xeon).", "r²SCAN+rVV10 force constants by finite differences in our DFT code (4 atoms): 72 s on 8 vCPUs (AMD EPYC).", "search for the lowest product with the learned potential PET-MAD and D3(BJ) (226 atoms): 574 s on 16 vCPUs (AMD EPYC)."]}